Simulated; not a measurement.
{"formula": "Cr2IrB2", "space_group": "Cmcm", "property": "altermagnetism and spin splitting", "method": {"name": "r²SCAN", "program": "dft", "known_error": "Its classing of a given order agreed with a second analysis for all 137 antiferromagnets in our tests, so it is as sure as the calculated order and structure."}, "notes": ["The values leave out spin–orbit coupling.", "The remaining notes are on the crystal's structure and ground state.", "r²SCAN puts the magnetic metals Cr, Fe and Co too low in energy beside many of their compounds, so one that has been made can seem unstable, most of all where that element is among its competing phases.", "A non-collinear magnetic order, of which none was calculated, may be lower.", "r²SCAN can give a metal moments that are too large, or that the real one lacks, and can choose the wrong order."], "values": {"is_altermagnet": false, "largest_spin_moment_within_a_sphere_μB": 2.25, "best_other_order_less_best_altermagnet_meV_per_magnetic_atom": -105}, "structure": {"cell": {"a": 2.948, "b": 10.011, "c": 13.476}, "sites": [["Cr", "4c", 0, 0.0072, 0.25], ["Cr", "4c", 0, 0.7376, 0.25], ["Cr", "8f", 0, 0.17, 0.5578], ["Ir", "8f", 0, 0.4406, 0.5922], ["B", "8f", 0, 0.2023, 0.1326], ["B", "8f", 0, 0.367, 0.1804]], "relaxed_in": "r²SCAN", "starting_structure": "a calculated one from the Materials Project"}, "ground_state": {"method": "r²SCAN", "program": "dft", "energy_above_hull_meV_per_atom": 2, "magnetic_order": "antiferromagnetic"}, "notes_on_the_results": {"notes": ["In the calculated order, spins are opposed in all of the Cr3–Cr3 pairs at 2.68 Å and in none of the Cr1–Cr1 pairs at 2.95 Å. An element's sites are numbered as they come in the structure. The real crystal's pattern can be another.", "It isn't an altermagnet, since a translation takes one spin's atoms to the other's, which makes the two spins' bands the same at every k-point. Of the orders that were searched, the best altermagnet lies 105 meV per magnetic atom higher. That compares the best order of each sort on the structure and k-points of the search's rougher runs, and so leaves out what each gains by relaxing."]}}